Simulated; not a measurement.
{"formula": "SiC", "space_group": "P6_3mc", "property": "point defect", "of": {"defect": "N on C's site", "site": ["C", "2a", 0, 0, 0.3746]}, "method": {"name": "r²SCAN supercell at one k-point, searched from several starting structures in PBEsol, corrected for its size, and set against HSE06's band edges, with the energies of the states that are stable or nearly so from a larger supercell of 228 atoms", "program": "VASP 6.6.1, with our DFT code for the band edges and the permittivity, and pydefect 0.10.1 for the correction", "known_error": "Twenty donors' levels were 0.15 eV from measured ones on average, but the seven deeper than 0.1 eV were 0.4 off and the worst 1.4; formation energies were 0.5 eV off for Schottky and Frenkel pairs, nearly all in halides, and a like calculation of neutral oxygen vacancies was 0.8 eV off; those tests had no larger supercell."}, "notes": ["A DX centre isn't ruled out, since the search has missed that deep state of charge −1 in other such donors. Only the nearest neighbours are listed, so longer bonds may be left out. An element's sites are numbered in the order in which the structure lists them. HSE06 often makes so wide a gap too narrow, by a few tenths of an eV or, in the widest, by over 2 eV, so levels may lie further from one edge or both than is given, and one just inside the true gap may be missed. The edges' error also passes into the formation energies of charged states, and of those with a shallow or localised carrier.", "The remaining notes are on the crystal's structure and ground state.", "The gap in r²SCAN is typically 20 to 30% too narrow, by our tests."], "caution": "The crystal's structure or ground state is in some doubt; see the notes after the results.", "structure": {"cell": {"a": 3.078, "c": 15.106}, "sites": [["Si", "2a", 0, 0, 0], ["Si", "2b", "1/3", "2/3", 0.1668], ["Si", "2b", "1/3", "2/3", 0.8333], ["C", "2a", 0, 0, 0.3746], ["C", "2b", "1/3", "2/3", 0.0418], ["C", "2b", "1/3", "2/3", 0.7083]], "relaxed_in": "r²SCAN", "starting_structure": "a measured one from the Crystallography Open Database"}, "values": {"host_band_gap_eV": 2.92, "stable_charges": [1, 0], "further_charges_may_be_stable": true, "transition_levels": [{"charges": "+1/0", "above_valence_band_eV": 2.83, "below_conduction_band_eV": 0.08, "kind": "shallow donor"}], "formation_energy_with_fermi_level_at_valence_band_top_eV": {"+1": -1.28, "0": 1.56}, "formation_energy_with_fermi_level_in_mid_gap_eV": 0.18, "growth_for_these_energies": {"favours_the_defect": "most", "chemical_potentials_from_elements_at_0_K_eV": {"N": -2.25, "C": -0.6}, "in_equilibrium_with": ["elemental Si", "solid Si₃N₄ from the Materials Project"]}}, "measured": ["Measured on SiC (6H, P63mc): defect level below the conduction band 81 meV (for N, donor, ground state, h site).", "Measured on SiC (6H, P63mc): defect level below the conduction band 0.066 eV (single crystal, for N, donor, thermal ionization energy at nitrogen concentration about 3e18 cm-3).", "Measured on SiC (6H, P63mc): defect level below the conduction band 137.6 meV (for N, donor, cubic site c1).", "Measured on SiC (6H, P63mc): defect level below the conduction band 81 meV (for N, donor, h site).", "Measured on SiC (6H, P63mc): defect level below the conduction band 125 meV, or 0.125 eV (for N, donor).", "Measured on SiC (6H, P63mc): defect level below the conduction band 137.6 meV (for N, donor, k1 site)."], "ground_state": {"method": "r²SCAN", "program": "our DFT code", "energy_above_hull_meV_per_atom": 0, "magnetic_order": "none"}, "notes_on_the_results": {"notes": ["Charges from +1 to −1 were calculated, in a supercell of 108 atoms whose images lie 9.2 Å apart. There, at one mean-value k-point, away from Γ, VASP relaxed 26 defect structures with PBEsol, and then, with r²SCAN, the best at each charge that the defect held. A relaxation stops, often at its first step in the second functional, once it is predicted to gain under 4 meV more in the first or 8 meV in the second, and that gain is counted. One that runs out of steps may have up to 50 meV left. The size correction (after Kumagai and Oba) uses a static permittivity of 9.8 to 10.2 by axis. Each of three sites of C had its own search through the charges. The numbers here are for the site C1, on which the defect costs least in r²SCAN, to within 0.05 eV, at a charge of +1.", "Aligned by the mean electrostatic potential, HSE06's valence-band top lies 0.49 eV below r²SCAN's, and its conduction-band bottom 0.03 eV above r²SCAN's, whose gap is 2.40 eV with the supercell's settings. Unless it is said below, a deep level stays put while those edges move, so its depth changes by that edge's shift.", "With r²SCAN, VASP also relaxed the states that are stable or nearly so in a larger supercell, of 228 atoms whose images lie 13.4 Å apart, and corrected them likewise. That changed their energies by +0.01 eV at +1 and −0.17 eV at 0. The results include those changes, while the structures and any other state's energy are the first cell's. Counting from the valence-band top, the first cell alone gave (+1/0) shallow, about 0.081 eV from the conduction-band bottom by a hydrogen-like model.", "The level (+1/0) is shallow: no deeper state of its electron was found by a search that began in PBEsol, and a hydrogen-like model with a calculated band mass of 0.58 free-electron masses binds it by roughly 0.081 eV.", "At a charge of +1, it has 4 Si at 1.91 Å, where C had 4 Si at 1.89 Å.", "The levels on the other sites are only for information, and are from r²SCAN's energies in the first supercell, counted from HSE06's valence-band top. On C3 it costs 0.02 eV more in mid-gap, and has (+1/0) shallow, about 0.081 eV from the conduction-band bottom by a hydrogen-like model. On C2 it costs 0.08 eV more in mid-gap, and has (+1/0) shallow, about 0.081 eV from the conduction-band bottom by a hydrogen-like model.", "N₂ is taken as no richer than at 1000 K and 1 bar, and all else is at 0 K. With the Fermi level less than 1.28 eV above the valence-band top its energy is below zero, so it would form until it had pushed the Fermi level back.", "The remaining notes are on the crystal's structure and ground state.", "One structure of this formula that might lie lower, SiC (a second form in space group R3m, with 98 atoms in its primitive cell), went uncalculated, so the energy above the hull may be too low."]}, "run_times": {"this_property": ["Our DFT code, r²SCAN single point (12 atoms, 128 k-points): 3 s on 4 vCPUs (AMD EPYC).", "Our DFT code, HSE06 single point (12 atoms, 128 k-points): 12 s on 16 vCPUs (AMD EPYC).", "Our DFT code, r²SCAN single point with band energies (12 atoms, 200 k-points, bands at 4 k-points): 6 s on 4 vCPUs (AMD EPYC).", "Our DFT code, r²SCAN DFPT Γ-point phonons, permittivity and Born charges with their ground state (12 atoms, 128 k-points, 128-point k-mesh for the density and further k-points of its own for the field's response): 23 s on 16 vCPUs (AMD EPYC).", "pydefect, finite-size charge corrections, 26 runs: 2 to 4 s each on 4 vCPUs, summing to 85 s.", "Its runs, timed or not, include those on the perfect crystal, and any on an element, but not those behind its hull of competing phases."]}}